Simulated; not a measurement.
{"material": "Au₅Sn with Cu on 6 of 20 Au sites", "family": "alloyed compounds of solder joints and wire bonds", "design": {"compound": "Au5Sn", "pad_additive": "Cu", "pad_percent": 30, "solder_additive": "none", "solder_percent": 40}, "formula": "Au7Cu3Sn2", "started_from": "a measured structure of the plain compound (Osada et al., Transactions of the Japan Institute of Metals, 1974; Crystallography Open Database 1510571)", "space_group_of_that_start": "R32", "method": "r²SCAN, at 0 K, with the cell and atoms relaxed and without spin–orbit coupling", "check_against_measurements": {"summary": "For plain compounds the change of volume passed its check against diffraction, where differences between two missed by 1.6 percentage points (root mean square, 106 crystals), or 2.1 for those of Fe and Co (19). So did an additive's effect on it in alloys without Fe or Co, missing by 0.8 in 10 series. The heat was compared with calorimetry on 52 crystals, and on 11 additions, whose effects it missed by 3.7 kJ for each mole of atoms, against a bar of 2.5, and the energy above rivals is unchecked.", "properties": {"change of volume": {"bar": "missed, with an error in an additive's effect of 1.01 percentage points in alloys with Fe or Co, the only ones that missed, against a bar of 1 and 1.7 for predicting no change", "least_change_taken_as_resolved": "2.2 percentage points"}, "heat of reaction": {"bar": "missed, with an error in a change of 11 kJ for each mole of atoms, against a bar of 8 and 27 for predicting no change", "least_change_taken_as_resolved": "11.1 kJ/mol of atoms"}}}, "warnings": "The compound is in the lowest of the ordered structures that were tried, which isn't always the one that is known, and it may form only when hot or under pressure. Most measured compounds of Cu, Ni, Fe and Co give out more heat than is calculated, so a positive heat needn't mean that one doesn't form. The rivals are the elements and a list of binary compounds, calculated in the same way, with no solid solutions or ternary compounds. Phonons aren't tested.", "volume_change_on_forming_from_the_solid_elements_percent": -4.25, "heat_of_formation_kJ_per_mole_of_atoms": -2.49, "energy_above_its_rivals_kJ_per_mole_of_atoms": 6.37, "rivals_lowest_mixture_by_shares_of_the_atoms": {"Au": 0.167, "AuSn": 0.333, "CuAu": 0.5}, "largest_move_of_an_atom_on_relaxing_angstrom": 0.39, "largest_strain_of_the_cells_shape_percent": 2.6, "passes_the_test_of_stability": true, "test_of_stability": "On relaxing, no atom moves by over 0.6 Å and the cell's shape strains by at most 12%. The crystal also lies at most 5 kJ for each mole of atoms above its rivals, or, if the compound without additives already lies above its own rivals, at most 5 kJ more than that.", "volume_cubic_angstrom_per_atom": 16.932, "density_g_per_cm3": 14.766, "structure_before_relaxing": {"cell_angstrom": [[7.4599, 0.0, 0.0], [0.7201, 7.4251, 0.0], [3.3699, 3.0589, 7.3962]], "symbols": ["Au", "Au", "Au", "Au", "Au", "Sn", "Au", "Au", "Cu", "Cu", "Au", "Sn", "Au", "Cu", "Au", "Au", "Au", "Sn", "Cu", "Cu", "Au", "Au", "Cu", "Sn"], "fractional_positions": [[0.25395, 0.25395, 0.8307], [0.24605, 0.24605, 0.1693], [0.58157, 0.41842, 0.83685], [0.58685, 0.41315, 0.5], [0.33157, 0.66842, 0.66315], [0.75, 0.75, 0.5], [0.75395, 0.75395, 0.8307], [0.74605, 0.74605, 0.1693], [0.08157, 0.91842, 0.83685], [0.08685, 0.91315, 0.5], [0.83157, 0.16842, 0.66315], [0.25, 0.25, 0.5], [0.50395, 0.00395, 0.3307], [0.49605, 0.99605, 0.6693], [0.83158, 0.16842, 0.33685], [0.83685, 0.16315, 0.0], [0.58157, 0.41842, 0.16315], [0.0, 0.5, -0.0], [0.00395, 0.50395, 0.3307], [0.99605, 0.49605, 0.6693], [0.33157, 0.66842, 0.33685], [0.33685, 0.66315, 0.0], [0.08157, 0.91842, 0.16315], [0.5, -0.0, 0.0]]}, "structure_after_relaxing": {"cell_angstrom": [[7.3835, 0.1285, 0.0802], [0.8397, 7.3469, 0.04], [3.4665, 3.1131, 7.5568]], "symbols": ["Au", "Au", "Au", "Au", "Au", "Sn", "Au", "Au", "Cu", "Cu", "Au", "Sn", "Au", "Cu", "Au", "Au", "Au", "Sn", "Cu", "Cu", "Au", "Au", "Cu", "Sn"], "fractional_positions": [[0.26478, 0.22311, 0.82585], [0.24069, 0.23722, 0.17743], [0.5778, 0.4276, 0.83581], [0.58702, 0.42121, 0.49634], [0.30485, 0.67991, 0.66943], [0.77503, 0.73869, 0.49561], [0.77364, 0.76175, 0.81028], [0.78341, 0.74456, 0.16186], [0.0825, 0.92699, 0.82582], [0.0844, 0.92862, 0.50352], [0.84802, 0.17766, 0.65827], [0.25737, 0.2512, 0.50052], [0.50085, -0.0097, 0.34116], [0.49777, 0.98122, 0.66491], [0.82949, 0.15118, 0.35038], [0.84419, 0.16421, -0.00438], [0.572, 0.4371, 0.1608], [0.00606, 0.48688, 5e-05], [0.00356, 0.49131, 0.33102], [0.9949, 0.48786, 0.68057], [0.2746, 0.67614, 0.35202], [0.30812, 0.69503, -0.00155], [0.07786, 0.93139, 0.16028], [0.51107, -0.01114, 0.00398]]}, "additives_sites": "One ordered arrangement, the lowest that the learned potential PET-MAD found on relaxing candidates. It also gave the starting volume.", "unused_percentage": "Where the design's additive is \"none\", nothing is added, and the percentage beside it has no effect.", "run_times": ["search of arrangements with the learned potential PET-MAD (24 atoms): 125 s on 16 vCPUs (Intel Xeon).", "r²SCAN relaxation of the cell (24 atoms): 1,529 s on 16 vCPUs (Intel Xeon).", "r²SCAN relaxation of the cell (24 atoms): 692 s on 60 vCPUs (AMD EPYC).", "r²SCAN bands in the DFT code (24 atoms): 77 s on 60 vCPUs (AMD EPYC)."]}